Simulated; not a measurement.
{"formula": "Cs3LaPu2Se6", "space_group": "C2/m", "property": "Bader charges", "method": {"name": "r²SCAN+rVV10, with Bader's analysis of the density", "program": "our DFT code", "known_error": "In our tests on over 100 crystals, our DFT code's and VASP's mean charges of an element differed by 0.01 e in the median, and by about 0.3 e at most, in perchlorates, where our DFT code's match a calculation with all the electrons."}, "notes": ["A Bader charge is not an oxidation state: in a salt it's usually smaller, and in an alloy it also counts how the atoms share the space.", "Our own script averages the atoms' charges, and gives any maximum of the density on a bond between two like atoms of a non-metal or metalloid to those atoms.", "The values leave out spin–orbit coupling.", "The remaining notes are on the crystal's structure and ground state.", "A partly filled 5f shell has several states in r²SCAN, and a calculation can end in one that is up to 0.1 eV per atom above the lowest, with another gap and another ranking of the magnetic orders.", "r²SCAN puts the filled 5f levels of plutonium too high and the empty ones too low, so the real gap may be much wider than r²SCAN's.", "r²SCAN+rVV10 can choose the wrong magnetic order, or give one to a crystal that really has none."], "caution": "The crystal's structure or ground state is in some doubt; see the notes after the results.", "values": {"mean_charges_e": {"Cs": 0.77, "La": 1.85, "Pu": 1.75, "Se": -1.28}, "mean_basin_volumes_Å3": {"Cs": 38.4, "La": 22.4, "Pu": 22.2, "Se": 38.4}}, "structure": {"cell": {"a": 7.581, "b": 13.129, "c": 8.67, "beta": 106.97}, "sites": [["Cs", "2a", 0, 0, 0], ["Cs", "4g", 0, 0.3352, 0], ["La", "2d", 0, 0.5, 0.5], ["Pu", "4h", 0, 0.1668, 0.5], ["Se", "4i", 0.2231, 0, 0.6893], ["Se", "8j", 0.2334, 0.3299, 0.6901]], "relaxed_in": "r²SCAN+rVV10", "starting_structure": "a calculated one from the Alexandria database"}, "ground_state": {"method": "r²SCAN+rVV10", "program": "our DFT code", "energy_above_hull_meV_per_atom": 3, "magnetic_order": "antiferromagnetic", "kind_of_order_is_decided_in_this_method": false}, "notes_on_the_results": {"notes": ["The remaining notes are on the crystal's structure and ground state.", "The ground state's moments on plutonium are the spins alone, without the orbital moments that spin–orbit coupling brings. The real moments on plutonium, and their order, may be quite different, or they may vanish.", "In its magnetic order, a distortion shifts atoms by up to 0.02 Å, which is averaged out in the structure that is given."]}, "run_times": {"this_property": ["Our DFT code, r²SCAN+rVV10 single point with Bader charges (48 atoms, 40 k-points, spin-polarised): 26 min on 16 vCPUs (Intel Xeon)."]}}